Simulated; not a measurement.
{"formula": "Ca2ZnN2", "space_group": "I4/mmm", "property": "electronic permittivity and Born charges", "method": {"name": "HSE06 perturbation theory, with the ions held, on the structure from r²SCAN", "program": "dft", "known_error": "In our tests of HSE06 on 19 crystals without moments, the electronic permittivity was typically 2% from the measured one, and at worst 35% too low."}, "notes": ["The indices and the reflectance, at normal incidence, hold well below the gap and above the vibrations, and the polarisability is by Clausius and Mossotti's relation. A single permittivity is a mean over directions, and the single index and the reflectance follow from the mean electronic permittivity. The principal indices are listed lowest first, and the birefringence is their spread.", "Tensors have x along a and y in the plane of a and b, and a Born tensor is that of the atom at its site's listed position, with a row for each direction of the field.", "The structure's stability wasn't tested in HSE06."], "caution": "Some of these results are doubtful; see the notes after them.", "structure": {"cell": {"a": 3.572, "c": 12.503}, "sites": [["Ca", "4e", 0, 0, 0.3369], ["Zn", "2a", 0, 0, 0], ["N", "4e", 0, 0, 0.1456]], "relaxed_in": "r²SCAN", "starting_structure": "a measured one from the Crystallography Open Database"}, "values": {"electronic_permittivity": 5.26, "refractive_index": 2.29, "principal_refractive_indices": [2.176, 2.176, 2.511], "birefringence": 0.335, "reflectance_below_the_gap": 0.154, "electronic_polarisability_Å3_per_formula_unit": 11.2, "electronic_permittivity_tensor": [[4.74, 0, 0], [0, 4.74, 0], [0, 0, 6.3]], "born_charges_e": [{"site": "Ca", "mean": 2.36, "tensor": [[2.32, 0, 0], [0, 2.32, 0], [0, 0, 2.43]]}, {"site": "Zn", "mean": 0.82, "tensor": [[0.09, 0, 0], [0, 0.09, 0], [0, 0, 2.27]]}, {"site": "N", "mean": -2.77, "tensor": [[-2.37, 0, 0], [0, -2.37, 0], [0, 0, -3.57]]}]}, "ground_state": {"method": "r²SCAN", "program": "dft", "energy_above_hull_meV_per_atom": 0, "magnetic_order": "none"}, "notes_on_the_results": {"notes": ["Where the gap without exact exchange is narrow or closed, as it is here, HSE06's electronic permittivity can be far off.", "The remaining notes are on the crystal's structure and ground state.", "At its size, the gap in r²SCAN is typically 20 to 40% too narrow, by our tests, and can be under half the real one."]}, "run_times": {"this_property": ["HSE06 single point (5 atoms, 100 k-points): 7 s on 16 vCPUs (AMD EPYC).", "HSE06 DFPT permittivity and Born charges with their ground state, 2 runs (5 atoms): 2.2 min (100 k-points) and 33 min (512 k-points) on 16 vCPUs (AMD EPYC).", "Together these used 9.4 vCPU-hours."]}}